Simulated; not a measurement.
{"formula": "NaBaP", "space_group": "P-62m", "property": "effective masses", "method": {"name": "r²SCAN+rVV10 without spin–orbit coupling or phonons, as the bare bands' conductivity masses, averaged over each edge's carriers at 300 K", "program": "The DFT code and BoltzTraP2 26.3.1", "known_error": "In our tests against HSE06 with spin–orbit coupling, r²SCAN's mean masses were 8% off for the electrons of 12 semiconductors and 13% off for the holes of nine, which were mostly too light."}, "notes": ["A carrier's mass is the harmonic mean over directions.", "The distance to the next band is the least at one k-point, among the states within 0.1 eV of the edge.", "The remaining notes are on the crystal's structure and ground state.", "The gap in r²SCAN+rVV10 is typically 20 to 30% too narrow, by our tests."], "structure": {"cell": {"a": 7.902, "c": 4.67}, "sites": [["Na", "3f", 0.2417, 0, 0], ["Ba", "3g", 0.5859, 0, 0.5], ["P", "1b", 0, 0, 0.5], ["P", "2c", "1/3", "2/3", 0]], "relaxed_in": "r²SCAN+rVV10", "starting_structure": "a measured one from the Crystallography Open Database"}, "values": {"electron_mass_mₑ": 0.44, "electron_masses_by_direction_mₑ": {"in the ab plane": 0.76, "along c": 0.24}, "electron_density_of_states_mass_mₑ": 0.47, "effective_density_of_conduction_states_at_300_K_per_cm3": 8.2e+18, "conduction_bottom_at": "Γ", "distance_to_the_next_conduction_band_eV": 0.48, "hole_mass_mₑ": 0.44, "hole_masses_by_direction_mₑ": {"in the ab plane": 0.96, "along c": 0.21}, "hole_density_of_states_mass_mₑ": 0.54, "effective_density_of_valence_states_at_300_K_per_cm3": 1e+19, "valence_top_at": "Γ", "distance_to_the_next_valence_band_eV": 0.28}, "ground_state": {"method": "r²SCAN+rVV10", "program": "dft", "energy_above_hull_meV_per_atom": 0, "magnetic_order": "none"}, "run_times": {"this_property": ["r²SCAN+rVV10 single point with band energies, 3 runs (9 atoms, 45 k-points): from 10 s (bands at 30 k-points) to 16 s (bands at 54 k-points) on 4 vCPUs (AMD EPYC), summing to 39 s.", "r²SCAN+rVV10 single point with band energies, 3 runs (9 atoms, 45 k-points): from 10 s (bands at 89 k-points) to 14 s (bands at 320 k-points) on 16 vCPUs (AMD EPYC), summing to 34 s.", "BoltzTraP2, band interpolation and Boltzmann transport (9 atoms, 4 bands, 190 irreducible k-points): 17 s on 4 vCPUs (AMD EPYC).", "Together these used 13 vCPU-minutes."]}}